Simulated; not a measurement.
{"formula": "Cu2MgCr4S8", "space_group": "R-3m", "property": "electric field gradients and quadrupole couplings", "method": {"name": "r²SCAN", "program": "dft", "known_error": "In our tests on 74 crystals, none a known magnet or with a U, 83 quadrupole couplings lay typically 10% from the measured ones, but small ones can be far off, and in four salts with nearly degenerate d orbitals Fe's Mössbauer splittings were mostly 1.6 to 3 times too large."}, "notes": ["The gradients are for atoms at rest. Vzz is the tensor's principal value of largest size. A coupling is the size of eQVzz/h, for the isotope's tabulated quadrupole moment Q (Stone, IAEA, INDC(NDS)-0833, 2021). A site's number counts its element's sites in the structure's order.", "The gradients are those of the magnetic state, whose order, uneven filling of the orbitals or slight distortion can give a site a gradient or an asymmetry that the structure's symmetry forbids. Where it makes a site's atoms differ, the largest is given. An NQR line leaves out the hyperfine field of that order, which would split it.", "The remaining notes are on the crystal's structure and ground state.", "r²SCAN can choose the wrong magnetic order, or give one to a crystal that really has none."], "caution": "Some of these results are doubtful; see the notes after them.", "values": {"sites": {"Cu": {"Vzz_1e21_V_per_m2": -1.84, "asymmetry": 0.0, "Vzz_axis": "along c (towards a neighbouring S)", "isotope": "63Cu", "quadrupole_coupling_size_MHz": 9.77, "highest_NQR_line_MHz": 4.89}, "Mg": {"Vzz_1e21_V_per_m2": -1.49, "asymmetry": 0.0, "isotope": "25Mg", "quadrupole_coupling_size_MHz": 7.16, "highest_NQR_line_MHz": 2.15}, "Cr1": {"Vzz_1e21_V_per_m2": -1.1, "asymmetry": 0.0, "isotope": "53Cr", "quadrupole_coupling_size_MHz": 3.98, "highest_NQR_line_MHz": 1.99}, "Cr2": {"Vzz_1e21_V_per_m2": -3.16, "asymmetry": 0.25, "isotope": "53Cr", "quadrupole_coupling_size_MHz": 11.5, "highest_NQR_line_MHz": 5.79}, "S1": {"Vzz_1e21_V_per_m2": 1.34, "asymmetry": 0.0, "isotope": "33S", "quadrupole_coupling_size_MHz": 2.25, "highest_NQR_line_MHz": 1.12}, "S2": {"Vzz_1e21_V_per_m2": -2.34, "asymmetry": 0.99, "isotope": "33S", "quadrupole_coupling_size_MHz": 3.93, "highest_NQR_line_MHz": 2.26}}}, "structure": {"cell": {"a": 7, "c": 17.822}, "sites": [["Cu", "6c", 0, 0, 0.1407], ["Mg", "3a", 0, 0, 0], ["Cr", "3b", 0, 0, 0.5], ["Cr", "9e", 0.5, 0, 0], ["S", "6c", 0, 0, 0.2635], ["S", "18h", 0.1576, 0.8424, 0.5852]], "relaxed_in": "r²SCAN", "starting_structure": "a calculated one from the Materials Project"}, "ground_state": {"method": "r²SCAN", "program": "dft", "energy_above_hull_meV_per_atom": 20, "magnetic_order": "ferromagnetic"}, "notes_on_the_results": {"notes": ["By Löwdin's projections, Cu's d orbitals hold 9.78 electrons, and dxy + dx²−y² − (dxz + dyz)/2 − dz² is +0.06, with z along the axis of Vzz. These counts move charge from anions to cations, so they compare only between sites with like neighbours, and to about 0.03 electron. A positive imbalance makes Vzz more positive, but uneven p orbitals, which aren't counted, often outweigh it.", "Where the asymmetry is near 1, Vzz's sign and axis say little.", "The remaining notes are on the crystal's structure and ground state.", "The crystal's relaxation began in space group P1 with 15 atoms in the primitive cell, and ended within 0.03 Å of the higher symmetry of space group R-3m.", "Learned potentials relaxed some other structures of this formula and put them higher, and DFT didn't calculate them, so one may still be lower.", "Without a U, the gap in r²SCAN of a compound with moments on an open d shell can be several times too narrow."]}, "run_times": {"this_property": ["r²SCAN single point with electric field gradients (15 atoms, 192 k-points, spin-polarised): 65 s on 16 vCPUs (AMD EPYC).", "r²SCAN single point (15 atoms, 192 k-points, spin-polarised): 83 s on 16 vCPUs (AMD EPYC).", "Together these used 39 vCPU-minutes."]}}